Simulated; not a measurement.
{"formula": "KAgHgSe2", "space_group": "C2/m", "property": "electric field gradients and quadrupole couplings", "method": {"name": "r²SCAN+rVV10", "program": "dft", "known_error": "These runs use's own PAW data, which differ from the ground state's."}, "notes": ["The gradients are for atoms at rest. Vzz is the tensor's principal value of largest size. A coupling is the size of eQVzz/h, for the isotope's tabulated quadrupole moment Q (Stone, IAEA, INDC(NDS)-0833, 2021). A site's number counts its element's sites in the structure's order.", "Spin–orbit coupling is left out, which can move the gradients at and beside Hg. In our tests it moved some heavy elements' by next to nothing, and Bi's in Bi₂Se₃ by over half.", "We haven't compared a gradient at Hg with measurement, so the known error doesn't cover it.", "The remaining notes are on the crystal's structure and ground state.", "r²SCAN+rVV10 puts Cu's and Ag's filled d levels too high, so such a compound's gap is typically 0.6 to 1.1 eV too narrow, and can close."], "caution": "Some of these results are doubtful; see the notes after them.", "values": {"sites": {"K": {"Vzz_1e21_V_per_m2": -0.33, "asymmetry": 0.98, "isotope": "39K", "quadrupole_coupling_size_MHz": 0.485, "highest_NQR_line_MHz": 0.278}, "Ag": {"Vzz_1e21_V_per_m2": 17.2, "asymmetry": 0.0}, "Hg": {"Vzz_1e21_V_per_m2": 47.4, "asymmetry": 0.35, "Vzz_axis": "at 88° to its shortest bond (to Se)", "isotope": "201Hg", "quadrupole_coupling_size_MHz": 443, "highest_NQR_line_MHz": 226}, "Se1": {"Vzz_1e21_V_per_m2": -17.5, "asymmetry": 0.73}, "Se2": {"Vzz_1e21_V_per_m2": 20.4, "asymmetry": 0.33}}}, "structure": {"cell": {"a": 15.399, "b": 4.31, "c": 8.432, "beta": 99.15}, "sites": [["K", "4i", 0.2371, 0, 0.2316], ["Ag", "4i", 0.0971, 0, 0.5639], ["Hg", "4i", 0.4814, 0, 0.2169], ["Se", "4i", 0.1126, 0, 0.8826], ["Se", "4i", 0.3717, 0, 0.5945]], "relaxed_in": "r²SCAN+rVV10", "starting_structure": "a calculated one from the Alexandria database"}, "ground_state": {"method": "r²SCAN+rVV10", "program": "dft", "energy_above_hull_meV_per_atom": 37, "magnetic_order": "none"}, "notes_on_the_results": {"notes": ["Where the asymmetry is near 1, Vzz's sign and axis say little.", "The remaining notes are on the crystal's structure and ground state.", "The crystal's relaxation moved far from the starting structure."]}, "run_times": {"this_property": ["r²SCAN+rVV10 single point with electric field gradients (10 atoms, 144 k-points): 40 s on 4 vCPUs (Intel Xeon)."]}}